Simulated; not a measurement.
{"formula": "BiRuO4", "space_group": "C2/c", "property": "Bader charges", "method": {"name": "r²SCAN, with Bader's analysis of the density", "program": "our DFT code", "known_error": "In our tests on over 100 crystals, our DFT code's and VASP's mean charges of an element differed by 0.01 e in the median, and by about 0.3 e at most, in perchlorates, where our DFT code's match a calculation with all the electrons."}, "notes": ["Sites are numbered by element in the order of the structure's list, and are given only where an element's atoms differ by 0.05 e or more.", "A Bader charge is not an oxidation state: in a salt it's usually smaller, and in an alloy it also counts how the atoms share the space.", "Our own script averages the atoms' charges, and gives any maximum of the density on a bond between two like atoms of a non-metal or metalloid to those atoms.", "The values leave out spin–orbit coupling.", "The remaining notes are on the crystal's structure and ground state.", "The magnetic orders were compared without spin–orbit coupling, which is strong on Ru, and can change which is lowest.", "r²SCAN can choose the wrong magnetic order, or give one to a crystal that really has none."], "caution": "The crystal's structure or ground state is in some doubt; see the notes after the results.", "structure": {"cell": {"a": 11.837, "b": 4.838, "c": 5.386, "beta": 105.18}, "sites": [["Bi", "4e", 0, 0.2546, 0.25], ["Ru", "4c", 0.25, 0.25, 0], ["O", "8f", 0.0964, 0.4055, 0.9605], ["O", "8f", 0.1914, 0.0446, 0.6802]], "relaxed_in": "r²SCAN", "starting_structure": "a calculated one from the Open Quantum Materials Database"}, "values": {"mean_charges_e": {"Bi": 2.0, "Ru": 2.16, "O": -1.04}, "charges_of_unlike_sites_e": {"O1": -1.1, "O2": -0.98}, "mean_basin_volumes_Å3": {"Bi": 17.8, "Ru": 9.8, "O": 11.7}}, "ground_state": {"method": "r²SCAN", "program": "our DFT code", "energy_above_hull_meV_per_atom": 0, "magnetic_order": "antiferromagnetic"}, "notes_on_the_results": {"notes": ["The remaining notes are on the crystal's structure and ground state.", "Without a U, the gap in r²SCAN of a compound with moments on an open d shell can be several times too narrow."]}, "run_times": {"this_property": ["Our DFT code, r²SCAN single point with Bader charges (12 atoms, 280 k-points, spin-polarised): 27 s on 16 vCPUs (AMD EPYC)."]}}